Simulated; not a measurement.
{"formula": "La2CoZnSb", "space_group": "P4/mmm", "property": "plasma frequency and Fermi velocity", "method": {"name": "r²SCAN+rVV10", "program": "The DFT code and BoltzTraP2 26.3.1", "known_error": "In our tests on 28 metals, its plasma frequencies missed the measured ones by 13% in the median and were mostly too high, most of all in the magnets Fe and FeSn, at 1.7 and 2.6 times the measured."}, "notes": ["BoltzTraP2 interpolated the bands from 392 irreducible k-points. The sums over the Fermi surface are at 300 K, without spin–orbit coupling. The plasma frequency is Drude's, unscreened. All electrons are taken to have one mean free path λ, which isn't calculated. Correlations that make electrons heavier are left out.", "The remaining notes are on the crystal's structure and ground state.", "r²SCAN puts the magnetic metals Cr, Fe and Co too low in energy beside many of their compounds, so one that has been made can seem unstable, most of all where that element is among its competing phases."], "values": {"plasma_frequency_eV": 2.76, "rms_fermi_velocity_1e5_m_per_s": 4.74, "resistivity_times_mean_free_path_1e-16_ohm_m2": 33.0, "lowest_plasma_frequency_eV": 2.67, "highest_plasma_frequency_eV": 2.8, "resistivity_times_mean_free_path_along_best_axis_1e-16_ohm_m2": 31.3, "resistivity_times_mean_free_path_along_worst_axis_1e-16_ohm_m2": 36.9}, "structure": {"cell": {"a": 5.189, "c": 4.635}, "sites": [["La", "2e", 0, 0.5, 0.5], ["Co", "1b", 0, 0, 0.5], ["Zn", "1a", 0, 0, 0], ["Sb", "1c", 0.5, 0.5, 0]], "relaxed_in": "r²SCAN+rVV10", "starting_structure": "a calculated one from the Alexandria database"}, "ground_state": {"method": "r²SCAN+rVV10", "program": "dft", "energy_above_hull_meV_per_atom": 150, "magnetic_order": "none"}, "notes_on_the_results": {"notes": ["The plasma frequency is 2.80 eV in the ab plane and 2.67 along c, with a root mean square of 2.76. On their own k-mesh, these sums have 0.32 states per eV and atom at the Fermi level.", "The resistivity times λ is 31.3 × 10⁻¹⁶ Ω m² in the ab plane and 36.9 along c, with a harmonic mean of 33.0."]}, "run_times": {"this_property": ["r²SCAN+rVV10 single point with band energies, 2 runs (5 atoms, 360 k-points): 23 s (bands at 70 k-points) and 25 s (bands at 165 k-points) on 4 vCPUs (Intel Xeon).", "r²SCAN+rVV10 single point with band energies, 3 runs (5 atoms, 360 k-points): from 5 s (bands at 392 k-points) to 7 s (bands at 320 k-points) on 16 vCPUs (AMD EPYC), summing to 18 s.", "BoltzTraP2, band interpolation and Boltzmann transport, 3 runs (5 atoms, 3 bands): from 3 s (70 irreducible k-points) to 4 s (392 irreducible k-points) on 4 vCPUs (AMD EPYC), summing to 10 s.", "Together these used 8.7 vCPU-minutes."]}}